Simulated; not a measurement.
{"formula": "Cu6AlGe", "space_group": "Pmm2", "property": "orbital make-up of the electronic states", "method": {"name": "r²SCAN, with Löwdin's projections of the states", "program": "our DFT code", "known_error": "In our tests on 61 crystals, our DFT code and VASP agreed within 0.05 eV on a centre and 1 point on a share nine times in ten, but another choice of orbitals often changes a share by 10 to 60% of itself, and typically moves a centre by 0.1 eV, or by 0.3 for an early metal's d and 0.7 for a metal's p."}, "notes": ["Our DFT code projects the states on free atoms' orbitals, made orthogonal by Löwdin's method, and our own script averages over energy, so counts and shares are approximate.", "A shell's centre is the mean energy of the middle 80% of its filled states, over all its element's atoms, and its marks are the means around their 10% and 90% points. Its count includes its share of the bonds, so a formally empty shell has one too.", "Energies are from the Fermi level, and states are counted down to −12 eV, or −17 for Al 3p, Ge 4s and Ge 4p. A shell may have gaps between its marks, so its centre is a mean and needn't be a level. Weight in a distant band can pull a mark far out, and the centre too.", "Densities of states are of both spins, and are converged to about 5%, except beside narrow peaks and in dips. Those at the Fermi level are averaged over about 0.1 eV, so beside a steep edge they take in its tail.", "The rest of the states lies in shells that aren't named, such as most elements' outer s, or in no orbital, as between the atoms. Most metals' empty p shells aren't projected on, so their neighbours' counts and shares take in part of that weight."], "values": {"filled_shells": {"Cu 3d": {"electrons_per_atom": 9.7, "centre_eV": -3.47, "lower_mark_eV": -4.9, "upper_mark_eV": -2.3}, "Al 3p": {"electrons_per_atom": 2.9, "centre_eV": -3.94, "lower_mark_eV": -7.5, "upper_mark_eV": -0.6}, "Ge 4s": {"electrons_per_atom": 1.6, "centre_eV": -9.21, "lower_mark_eV": -11.5, "upper_mark_eV": -1.8}, "Ge 4p": {"electrons_per_atom": 3.4, "centre_eV": -4.39, "lower_mark_eV": -7.5, "upper_mark_eV": -0.8}}, "states_at_the_fermi_level_per_eV_per_atom": 0.28, "mean_states_per_eV_per_atom_in_ranges_from_the_fermi_level": {"−1.5 to 0 eV": 0.35, "−0.3 to 0 eV": 0.31, "0 to 0.3 eV": 0.26, "0 to 1.5 eV": 0.22}, "shares_at_the_fermi_level_percent": {"Cu 3d": 27, "Al 3p": 20, "Ge 4p": 18, "Ge 4s": 4, "the rest": 32}, "states_at_the_fermi_level_per_eV_per_atom_of_its_element": {"Cu 3d": 0.1, "Al 3p": 0.44, "Ge 4s": 0.082, "Ge 4p": 0.41}}, "structure": {"cell": {"a": 4.172, "b": 5.197, "c": 4.504}, "sites": [["Cu", "1a", 0, 0, 0], ["Cu", "1d", 0.5, 0.5, 0.3328], ["Cu", "2g", 0, 0.2498, 0.5008], ["Cu", "2h", 0.5, 0.2521, 0.8309], ["Al", "1b", 0, 0.5, 0.9916], ["Ge", "1c", 0.5, 0, 0.3317]], "relaxed_in": "r²SCAN", "starting_structure": "a calculated one from the Open Quantum Materials Database"}, "ground_state": {"method": "r²SCAN", "program": "our DFT code", "energy_above_hull_meV_per_atom": 16, "magnetic_order": "none"}, "notes_on_the_results": {"notes": ["Within 1.5 eV of the Fermi level the density of states, per eV and atom and averaged over about 0.1 eV, is highest (0.43) at the lower end of that range. Within 1.5 eV of the Fermi level it is lowest (0.17) at the upper end of that range."]}, "run_times": {"this_property": ["Our DFT code, r²SCAN single point with density of states (8 atoms, 504 k-points, 3,120-point k-mesh for the density of states): 40 s on 16 vCPUs (AMD EPYC)."]}}